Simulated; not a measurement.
{"material": "amorphous SiO₂/largely crystalline HfO₂ with an oxide layer of 75% Nb and 25% Ge", "family": "dipole layers between amorphous silica and largely crystalline hafnia", "design": {"dopant": "Ge", "codopant": "Nb", "share": 75}, "added_cations_1e14_per_cm2": {"Ge": 1.81, "Nb": 5.44}, "method": "Learned potentials made this structure. NEP89 quenched the two films, and PET-MAD relaxed them, and then, with every mass set to 25 u, melted the middle of the stack at 5000 K, held it at 3200 K for 4.5 ps, cooled it to 1400 K in 9 ps and then to 100 K, and relaxed it. r²SCAN at 500 eV (PAW, Γ point, dipole correction) then relaxed it for up to 12 steps, towards 0.12 eV/Å. Atoms tagged 0 stayed where the potentials put them, and those tagged 2 moved as one body. The undoped stacks' and crystalline oxides' values were calculated beforehand in the DFT code, with the same PAW files. A threshold shift is the vacuum step of a blank, which is the same stack with a layer of HfO₂, less this stack's.", "check_against_measurements": "This method missed its check: for six elements, differences between mean shifts were 0.32 V off, where 0.25 was allowed and predicting no change gives 0.44. That supports a large change's direction, and not its size. The other quantities are unchecked. No measured shift was compared for Ge. No measured shift was compared for Nb.", "limits": "There is no silicon channel, gate metal or fixed charge, and the layer was put at the interface by hand. The potentials have no explicit long-range electrostatics. PET-MAD's energies favour large dipoles more than r²SCAN's do, so it probably exaggerates differences between layers. The slab's free faces can set its gap. The melt's height is fixed by an assumed volume for each oxide, which the added thickness mostly repeats.", "note": "This is one small glass. Its step scatters from glass to glass by 0.6 to 1.2 V, depending on the layer, so only the mean of many is a prediction. A state's shares are as the DFT code divides it among the atoms, and another division would give other shares.", "zero_of_the_shifts": "The blank only adds HfO₂ to HfO₂, which should shift nothing, yet its vacuum step lies 0.26 ± 0.05 V from that of the stack with no layer, for an unknown cause. So the zero of these shifts is unsure by about that much, and those from the blank were mostly more negative than the measured ones. This layer's mean shift is negative from the blank and positive from the stack with no layer, so the calculation doesn't show which way it moves a threshold.", "threshold_shift_of_all_cells_V": {"mean": -0.16, "standard_error": 0.061, "cells": 126, "mean_from_the_stack_with_no_layer": 0.1}, "r2SCAN": {"vacuum_step_hafnia_less_silica_eV": -1.833, "slab_gap_eV": 3.467, "highest_filled_state_shares": {"O": 0.96, "Si": 0.03, "Hf": 0.0, "Ge": 0.01, "Nb": 0.0}, "lowest_empty_state_shares": {"O": 0.3, "Si": 0.0, "Hf": 0.06, "Ge": 0.02, "Nb": 0.62}, "threshold_shift_V": 0.173, "largest_force_left_eV_per_angstrom": 0.225, "dopants": {"Ge": {"effective_coordination_number": 3.86, "oxygen_bond_angstrom": 1.758, "share_of_its_oxygens_on_Si": 0.14, "share_of_its_oxygens_on_Hf": 0.43}, "Nb": {"effective_coordination_number": 5.15, "oxygen_bond_angstrom": 1.949, "share_of_its_oxygens_on_Si": 0.17, "share_of_its_oxygens_on_Hf": 0.59}}, "Si_O_Si_bridges": 44, "oxygens_on_one_Si": 8, "O_O_bonds": 0}, "structure_from_the_learned_potentials": {"cell_angstrom": [10.5, 10.5, 30.0], "elements": "O O O O O O Si O O O O Si O Si O O O O O O Si Si O O O Si O O Si Si O O Si O O O Si Si O O O Si O Si O Si O O O O O Si Si Si O O Si Si O Si O Si O Si O O O Si O O O Si O Hf Hf O O Hf O Hf Hf O O Hf O O Hf O O O O O Hf Hf Hf O O O O O O Hf O Hf O O O Hf O Hf O Hf Hf Hf O O Hf O O O O O O Hf O O O O O O O O Hf O O O Hf Hf O O Hf Hf O O Ge O O Nb Nb O O O O Nb O O O O O Nb O O O Ge O Nb Nb O O O O", "tags": "011100101001001010101011100101000010110010110100011001110010010011011101122211221122222221111111222122221222111221111121211112221121122121222111111111111111111111111111111", "positions_angstrom": [[5.513, 0.102, 5.717], [9.836, 0.469, 9.937], [9.992, 6.139, 12.436], [6.019, 6.894, 10.607], [1.048, 9.253, 6.481], [4.401, 6.578, 8.606], [4.274, 3.913, 9.804], [0.268, 1.223, 5.676], [7.285, 1.316, 12.219], [9.171, 1.807, 7.662], [7.974, 6.078, 5.548], [3.655, 2.254, 12.101], [6.774, 4.021, 6.526], [9.333, 6.546, 8.29], [3.642, 4.504, 15.719], [2.059, 8.61, 8.795], [2.195, 2.196, 17.384], [5.366, 3.629, 8.608], [9.373, 6.469, 9.886], [2.837, 3.448, 9.168], [5.083, 7.705, 9.573], [8.251, 4.642, 6.327], [3.874, 5.297, 10.648], [8.024, 7.697, 11.886], [3.982, 2.876, 19.174], [6.03, 10.327, 8.731], [4.247, 4.987, 6.563], [6.191, 0.18, 10.273], [10.263, 1.562, 8.815], [2.414, 8.639, 10.359], [8.074, 7.434, 7.735], [4.642, 2.486, 6.309], [9.298, 1.867, 6.042], [9.106, 3.44, 5.605], [0.493, 4.142, 13.958], [2.879, 0.58, 6.216], [6.009, 0.392, 11.874], [2.515, 5.761, 11.405], [4.71, 0.629, 8.191], [7.489, 8.835, 5.621], [9.936, 0.329, 12.473], [4.408, 0.924, 6.601], [1.971, 7.212, 11.008], [0.056, 10.144, 11.138], [7.22, 0.104, 7.678], [6.155, 8.628, 13.998], [5.75, 8.758, 8.494], [9.016, 5.047, 7.716], [2.831, 7.26, 6.66], [2.222, 2.107, 11.298], [1.698, 9.939, 11.039], [1.318, 0.357, 6.597], [1.547, 7.996, 7.387], [1.647, 3.234, 10.266], [2.712, 5.784, 13.039], [1.409, 4.629, 11.056], [7.268, 7.373, 6.302], [4.265, 6.544, 6.984], [5.94, 7.113, 13.363], [5.257, 3.793, 6.995], [1.049, 0.831, 8.134], [6.771, 6.687, 12.037], [5.643, 7.14, 6.341], [7.098, 10.354, 6.066], [5.5, 9.153, 17.423], [4.034, 8.61, 10.449], [0.276, 7.023, 7.67], [8.702, 1.317, 13.001], [9.227, 2.055, 20.93], [0.241, 2.894, 9.576], [8.124, 0.929, 5.404], [9.446, 7.204, 11.33], [5.865, 6.4, 16.308], [0.465, 1.926, 24.165], [0.466, 7.181, 24.163], [5.718, 3.08, 24.587], [0.767, 7.599, 18.481], [5.917, 3.556, 19.076], [9.219, 8.331, 24.588], [9.216, 9.766, 23.059], [0.435, 0.918, 20.473], [9.324, 10.004, 20.727], [2.21, 8.329, 24.589], [7.465, 7.183, 24.168], [7.465, 0.677, 22.579], [3.964, 0.677, 22.577], [2.215, 4.515, 23.067], [5.716, 8.33, 24.596], [9.216, 5.889, 24.537], [5.808, 4.754, 20.91], [5.797, 2.06, 20.643], [2.049, 10.022, 20.95], [9.268, 9.686, 15.348], [2.319, 8.884, 19.273], [7.488, 0.953, 20.49], [2.197, 7.328, 20.635], [7.469, 3.403, 22.772], [3.965, 5.928, 22.581], [0.468, 5.92, 22.584], [2.789, 5.083, 18.311], [0.467, 3.394, 22.774], [3.965, 7.179, 24.168], [5.712, 0.639, 24.533], [2.214, 9.764, 23.058], [4.778, 9.113, 14.762], [0.465, 8.644, 22.765], [2.218, 5.887, 24.538], [5.717, 4.52, 23.062], [7.243, 7.622, 18.942], [3.986, 1.199, 20.541], [5.636, 7.364, 20.755], [5.715, 9.768, 23.064], [9.219, 4.518, 23.066], [7.394, 6.189, 20.454], [7.334, 10.068, 19.039], [9.169, 4.819, 21.005], [7.377, 5.248, 16.677], [5.776, 10.025, 20.958], [2.213, 3.076, 24.595], [7.635, 2.354, 18.96], [3.966, 3.402, 22.777], [0.387, 4.736, 19.013], [2.28, 4.769, 20.865], [3.953, 6.093, 20.362], [0.333, 0.486, 15.86], [9.214, 0.636, 24.532], [3.966, 8.651, 22.779], [0.465, 0.67, 22.58], [6.152, 3.768, 17.068], [9.283, 9.054, 17.194], [7.464, 5.929, 22.584], [2.127, 2.112, 20.533], [8.924, 8.771, 19.067], [9.216, 3.078, 24.592], [5.714, 5.888, 24.536], [3.347, 7.328, 16.382], [7.466, 1.933, 24.161], [0.549, 6.159, 20.429], [7.464, 8.651, 22.777], [2.214, 0.634, 24.53], [3.964, 1.929, 24.163], [9.228, 3.506, 19.495], [3.984, 10.214, 19.254], [8.527, 0.876, 14.514], [1.46, 0.611, 17.11], [0.088, 8.127, 15.113], [10.177, 8.592, 11.071], [0.302, 7.013, 16.586], [4.187, 5.739, 16.975], [4.689, 3.002, 11.073], [1.316, 5.673, 15.841], [7.524, 8.758, 14.828], [0.252, 2.322, 18.928], [9.065, 4.635, 13.26], [8.276, 4.753, 14.907], [5.127, 5.47, 18.725], [9.215, 6.216, 16.947], [0.894, 10.368, 18.683], [3.206, 3.075, 13.444], [5.651, 8.848, 19.352], [9.289, 7.23, 20.391], [2.695, 9.762, 16.964], [4.533, 0.922, 12.366], [4.159, 8.913, 16.361], [3.982, 7.715, 18.955], [2.04, 3.406, 18.933], [2.232, 4.526, 14.325], [9.138, 2.868, 12.694], [6.185, 9.518, 12.65], [7.746, 4.916, 18.832], [7.462, 5.218, 12.282]]}, "structure_after_r2SCAN": {"cell_angstrom": [10.5, 10.5, 30.0], "elements": "O O O O O O Si O O O O Si O Si O O O O O O Si Si O O O Si O O Si Si O O Si O O O Si Si O O O Si O Si O Si O O O O O Si Si Si O O Si Si O Si O Si O Si O O O Si O O O Si O Hf Hf O O Hf O Hf Hf O O Hf O O Hf O O O O O Hf Hf Hf O O O O O O Hf O Hf O O O Hf O Hf O Hf Hf Hf O O Hf O O O O O O Hf O O O O O O O O Hf O O O Hf Hf O O Hf Hf O O Ge O O Nb Nb O O O O Nb O O O O O Nb O O O Ge O Nb Nb O O O O", "tags": "011100101001001010101011100101000010110010110100011001110010010011011101122211221122222221111111222122221222111221111121211112221121122121222111111111111111111111111111111", "positions_angstrom": [[5.513, 0.102, 5.717], [9.869, 0.496, 9.979], [10.084, 6.118, 12.396], [6.062, 6.856, 10.579], [1.048, 9.253, 6.481], [4.401, 6.578, 8.606], [4.283, 3.872, 9.796], [0.268, 1.223, 5.676], [7.268, 1.208, 12.396], [9.171, 1.807, 7.662], [7.974, 6.078, 5.548], [3.644, 2.146, 12.024], [6.774, 4.021, 6.526], [9.333, 6.546, 8.29], [3.884, 4.398, 15.418], [2.059, 8.61, 8.795], [2.575, 1.933, 17.32], [5.366, 3.629, 8.608], [9.384, 6.39, 9.873], [2.837, 3.448, 9.168], [5.108, 7.686, 9.572], [8.251, 4.642, 6.327], [3.924, 5.252, 10.64], [8.085, 7.652, 11.842], [4.308, 2.788, 19.113], [6.03, 10.327, 8.731], [4.247, 4.987, 6.563], [6.257, 0.212, 10.264], [10.263, 1.562, 8.815], [2.43, 8.597, 10.353], [8.074, 7.434, 7.735], [4.642, 2.486, 6.309], [9.298, 1.867, 6.042], [9.106, 3.44, 5.605], [0.556, 4.107, 13.922], [2.879, 0.58, 6.216], [6.024, 0.319, 11.87], [2.555, 5.72, 11.369], [4.71, 0.629, 8.191], [7.489, 8.835, 5.621], [9.904, 0.16, 12.502], [4.408, 0.924, 6.601], [1.983, 7.148, 10.941], [0.072, 10.085, 11.126], [7.22, 0.104, 7.678], [6.324, 8.549, 13.911], [5.75, 8.758, 8.494], [9.016, 5.047, 7.716], [2.831, 7.26, 6.66], [2.214, 2.003, 11.207], [1.71, 9.871, 11.082], [1.318, 0.357, 6.597], [1.547, 7.996, 7.387], [1.65, 3.193, 10.244], [2.804, 5.788, 12.985], [1.452, 4.565, 11.087], [7.268, 7.373, 6.302], [4.265, 6.544, 6.984], [6.09, 7.014, 13.343], [5.257, 3.793, 6.995], [1.049, 0.831, 8.134], [6.863, 6.605, 11.978], [5.643, 7.14, 6.341], [7.098, 10.354, 6.066], [5.851, 9.08, 17.379], [4.051, 8.575, 10.456], [0.276, 7.023, 7.67], [8.761, 1.275, 13.016], [9.575, 2.065, 20.834], [0.238, 2.912, 9.544], [8.124, 0.929, 5.404], [9.502, 7.158, 11.288], [6.307, 6.36, 16.216], [0.859, 1.927, 24.099], [0.859, 7.182, 24.097], [6.112, 3.08, 24.52], [1.074, 7.55, 18.421], [6.184, 3.563, 19.13], [9.613, 8.332, 24.522], [9.61, 9.767, 22.993], [0.778, 0.909, 20.397], [9.683, 9.997, 20.695], [2.604, 8.33, 24.523], [7.859, 7.183, 24.102], [7.858, 0.678, 22.512], [4.358, 0.678, 22.51], [2.609, 4.516, 23.0], [6.11, 8.331, 24.529], [9.61, 5.889, 24.47], [6.228, 4.759, 20.861], [6.127, 2.052, 20.627], [2.449, 10.043, 20.877], [9.497, 9.676, 15.218], [2.672, 8.867, 19.22], [7.829, 0.956, 20.41], [2.525, 7.344, 20.592], [7.862, 3.404, 22.706], [4.359, 5.929, 22.515], [0.862, 5.92, 22.517], [3.007, 4.663, 17.771], [0.861, 3.395, 22.708], [4.358, 7.18, 24.101], [6.106, 0.64, 24.467], [2.608, 9.765, 22.992], [4.997, 8.997, 14.77], [0.859, 8.644, 22.699], [2.612, 5.887, 24.472], [6.111, 4.52, 22.996], [7.66, 7.634, 18.886], [4.289, 1.172, 20.464], [6.095, 7.362, 20.72], [6.109, 9.768, 22.998], [9.613, 4.518, 22.999], [7.827, 6.202, 20.393], [7.756, 10.083, 18.95], [9.538, 4.807, 20.913], [7.742, 5.194, 16.577], [6.163, 10.017, 20.88], [2.607, 3.077, 24.528], [7.909, 2.379, 18.885], [4.36, 3.403, 22.711], [0.751, 4.662, 18.964], [2.712, 4.811, 20.716], [4.332, 6.203, 20.411], [0.661, 0.349, 15.762], [9.608, 0.637, 24.466], [4.36, 8.651, 22.712], [0.858, 0.671, 22.514], [6.202, 3.918, 17.019], [9.598, 8.942, 17.051], [7.858, 5.93, 22.518], [2.428, 2.101, 20.482], [9.352, 8.775, 18.991], [9.61, 3.079, 24.525], [6.107, 5.889, 24.47], [3.841, 7.06, 16.515], [7.86, 1.934, 24.095], [0.926, 6.122, 20.329], [7.858, 8.652, 22.711], [2.608, 0.635, 24.464], [4.358, 1.93, 24.096], [9.56, 3.484, 19.393], [4.341, 10.248, 19.145], [8.778, 0.975, 14.576], [1.773, 0.409, 17.026], [0.291, 8.11, 14.928], [10.189, 8.549, 10.935], [0.555, 7.083, 16.452], [4.673, 5.352, 16.798], [4.684, 2.912, 11.026], [1.567, 5.767, 15.675], [7.745, 8.795, 14.632], [0.535, 2.244, 18.781], [9.212, 4.532, 13.13], [8.422, 4.589, 14.786], [5.16, 5.386, 18.744], [9.528, 6.163, 16.827], [1.147, 10.265, 18.631], [3.178, 2.994, 13.329], [6.064, 8.838, 19.288], [9.68, 7.239, 20.336], [2.956, 9.485, 16.962], [4.529, 0.828, 12.323], [4.494, 8.68, 16.383], [4.377, 7.784, 19.047], [2.356, 3.28, 18.752], [2.334, 4.501, 14.23], [9.24, 2.763, 12.51], [6.169, 9.386, 12.537], [8.018, 4.911, 18.745], [7.582, 5.147, 12.19]]}, "run_times": ["melt and quench of 2 cells with the learned potential PET-MAD, 64 runs (171 atoms): 3,231 to 6,951 s each on 4 vCPUs (AMD EPYC).", "r²SCAN relaxation, 127 runs (171 atoms): 97 to 907 s each on 16 vCPUs (AMD EPYC, Intel Xeon).", "HSE06 single point, 4 runs (171 atoms): 388 to 1,281 s each on 16 vCPUs (AMD EPYC, Intel Xeon)."]}